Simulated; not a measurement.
{"formula": "CaZn2Bi2", "space_group": "P-3m1", "property": "band gap", "method": {"name": "HSE06, without phonons or spin–orbit coupling, but for the values that name the coupling", "program": "dft", "known_error": "In our tests HSE06 closed several narrow gaps, of up to 0.3 eV, and an optical one of 0.75 eV. A zero can also be false where the real crystal has a lower symmetry."}, "values": {"band_gap_eV": 0.0, "band_gap_with_spin_orbit_eV": 0.0}, "structure": {"cell": {"a": 4.54, "c": 7.533}, "sites": [["Ca", "1a", 0, 0, 0], ["Zn", "2d", "1/3", "2/3", 0.3719], ["Bi", "2d", "1/3", "2/3", 0.7468]], "relaxed_in": "r²SCAN+rVV10", "starting_structure": "a calculated one from the Open Quantum Materials Database"}, "ground_state": {"method": "r²SCAN+rVV10", "program": "dft", "energy_above_hull_meV_per_atom": 59, "band_gap_eV": 0.0, "band_gap_with_spin_orbit_eV": 0.0, "magnetic_order": "none"}, "notes_on_the_results": {"notes": ["The valence and conduction bands overlap, by at least 0.29 eV.", "When HSE06 is made self-consistent with spin–orbit coupling, any gap is still under 0.05 eV."]}, "run_times": {"this_property": ["HSE06 single point with band energies (5 atoms, 144 k-points, bands at 4 k-points): 19 s on 16 vCPUs (AMD EPYC).", "HSE06+SOC single point (5 atoms, 144 k-points): 67 s on 16 vCPUs (AMD EPYC).", "Together these used 23 vCPU-minutes."]}}